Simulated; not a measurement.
{"formula": "Li2MgPd4Al", "space_group": "R-3m", "property": "electric field gradients and quadrupole couplings", "method": {"name": "r²SCAN", "program": "our DFT code", "known_error": "In our tests on 74 crystals, 83 quadrupole couplings of various elements lay typically 10% from the measured ones, and within 25% four times in five, though small ones can be far off."}, "notes": ["The gradients are for atoms at rest. Vzz is the tensor's principal value of largest size. A coupling is the size of eQVzz/h, for the isotope's tabulated quadrupole moment Q (Stone, IAEA, INDC(NDS)-0833, 2021). A site's number counts its element's sites in the structure's order."], "caution": "Some of these results are doubtful; see the notes after them.", "values": {"sites": {"Li": {"Vzz_1e21_V_per_m2": 0.0}, "Mg": {"Vzz_1e21_V_per_m2": 0.07, "asymmetry": 0.0, "isotope": "25Mg", "quadrupole_coupling_size_MHz": 0.315, "highest_NQR_line_MHz": 0.095}, "Pd1": {"Vzz_1e21_V_per_m2": 0.69, "asymmetry": 0.0, "isotope": "105Pd", "quadrupole_coupling_size_MHz": 11.1, "highest_NQR_line_MHz": 3.32}, "Pd2": {"Vzz_1e21_V_per_m2": -0.57, "asymmetry": 0.0, "isotope": "105Pd", "quadrupole_coupling_size_MHz": 9.06, "highest_NQR_line_MHz": 2.72}, "Al": {"Vzz_1e21_V_per_m2": -0.28, "asymmetry": 0.0, "Vzz_axis": "along c (towards a neighbouring Pd)", "isotope": "27Al", "quadrupole_coupling_size_MHz": 0.99, "highest_NQR_line_MHz": 0.297}}}, "structure": {"cell": {"a": 4.278, "c": 20.958}, "sites": [["Li", "6c", 0, 0, 0.2507], ["Mg", "3a", 0, 0, 0], ["Pd", "6c", 0, 0, 0.1282], ["Pd", "6c", 0, 0, 0.3786], ["Al", "3b", 0, 0, 0.5]], "relaxed_in": "r²SCAN", "starting_structure": "a guess, made by putting other elements into another crystal's structure, and relaxing or resizing it with learned potentials"}, "ground_state": {"method": "r²SCAN", "program": "our DFT code", "energy_above_hull_meV_per_atom": 0, "magnetic_order": "none"}, "notes_on_the_results": {"notes": ["By Löwdin's projections, Al's p orbital along the axis of Vzz holds 0.81 electrons, and the two across it 0.79 each on average. These counts move charge from anions to cations, so they compare only between sites with like neighbours, and to about 0.03 electron. In our tests an imbalance of under 0.2 electron followed the gradient poorly.", "At Li, Vzz is under 0.005 in size, and is counted as zero.", "The gradient at Pd1 and Pd2 is what is left of large parts that cancel. In our repeats of gradients over 0.3 × 10²¹ V/m² that passed our other checks, our DFT code's and VASP's sizes differed by over a quarter at 3 of 36 sites of Pd and 12 of 55 of Pt.", "At Mg, Pd1 and Pd2, a coarser mesh of k-points may change the gradient by up to a quarter, or by 0.04 × 10²¹ V/m² where it is small."]}, "run_times": {"this_property": ["Our DFT code, r²SCAN single point with electric field gradients (8 atoms, 4,000 k-points): 18 s on 16 vCPUs (Intel Xeon).", "Our DFT code, r²SCAN single point with electric field gradients (8 atoms, 1,728 k-points): 20 s on 4 vCPUs (Intel Xeon).", "Our DFT code, r²SCAN single point (8 atoms, 864 k-points): 19 s on 4 vCPUs (Intel Xeon).", "Together these used 7.4 vCPU-minutes."]}}